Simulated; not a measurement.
{"formula": "VWNi6", "space_group": "Pmm2", "property": "magnetic moments under pressure", "method": {"name": "r²SCAN, from cells of slightly less and more volume with the shape and atoms relaxed, at 0 K", "program": "dft", "known_error": "In our tests of r²SCAN on three strongly magnetic metals, the net moment's fall with pressure was within 12% of the measured one in two of them, but three times too small in YFe₂, and in 29 crystals whose d ln m/d ln V was 1 or more, another meta-GGA found no magnetic order in half, and typically differed by a factor of two in the rest."}, "notes": ["The values leave out spin–orbit coupling."], "caution": "The crystal's structure or ground state is in some doubt; see the notes after the results.", "values": {"log_moment_slope_with_log_volume": null, "hydrostatic_bulk_modulus_GPa": 253}, "structure": {"cell": {"a": 4.142, "b": 4.952, "c": 4.382}, "sites": [["V", "1a", 0, 0, 0], ["W", "1d", 0.5, 0.5, 0.305], ["Ni", "1b", 0, 0.5, 0.9825], ["Ni", "1c", 0.5, 0, 0.3144], ["Ni", "2g", 0, 0.2477, 0.4913], ["Ni", "2h", 0.5, 0.2462, 0.8109]], "relaxed_in": "r²SCAN", "starting_structure": "a calculated one, made by putting other elements into a structure from the Materials Project or the Crystallography Open Database and relaxing it with the learned potential PET-OMat"}, "ground_state": {"method": "r²SCAN", "program": "dft", "energy_above_hull_meV_per_atom": 1, "magnetic_order": "antiferromagnetic", "kind_of_order_is_decided_in_this_method": false}, "notes_on_the_results": {"notes": ["With 2% less and more volume (steps of 0.02 in ln V), and the shape and atoms relaxed, in the same magnetic order, the pressure changes by +5.30 and −4.81 GPa, which is a bulk modulus of 253 GPa. Each 1% of volume changes a by 0.34%, b by 0.33% and c by 0.34%.", "The moments are too weak for a slope, at 0.045 μB per atom. From the squeezed cell to the stretched one, the integral of the spin density's size is 0.023, 0.045 and 0.066 μB per atom.", "The remaining notes are on the crystal's structure and ground state.", "The magnetic order is undecided, since the lowest states are too close to rank with confidence. Only some starts reach its moments, and DFT often gives such a metal moments that the real one lacks, so this one's may not be real."]}, "run_times": {"this_property": ["r²SCAN relaxation in a fixed cell, 7 runs (16 atoms, 500 k-points, spin-polarised): from 46 s (3 steps) to 99 s (4 steps) on 16 vCPUs (AMD EPYC), summing to 8.3 min."]}}